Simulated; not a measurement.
{"formula": "Ba2BiTaO6", "space_group": "C2/m", "property": "point defect", "of": {"defect": "Fe on Ta's site"}, "method": {"name": "r²SCAN supercell at one k-point, searched from several starting structures in PBEsol, corrected for its size, and set against HSE06's band edges", "program": "VASP 6.6.1, with our DFT code for the band edges and the permittivity, and pydefect 0.10.1 for the correction", "known_error": "Twenty-nine levels of Ti to Cu, nearly all in tetrahedral semiconductors, were 0.2 eV from measured ones on average, but both in gaps of over 3.5 eV were 0.8 too high; formation energies were 0.5 eV off for Schottky and Frenkel pairs, nearly all in halides, and a like calculation of neutral oxygen vacancies was 0.8 eV off."}, "notes": ["Charges from +1 to −4 were calculated, in a supercell of 60 atoms whose images lie 10.5 Å apart. There, at one mean-value k-point, away from Γ, VASP relaxed 30 defect structures with PBEsol, and then, with r²SCAN, the best at each charge that the defect held. A relaxation stops, often at its first step in the second functional, once it is predicted to gain under 4 meV more in the first or 8 meV in the second, and that gain is counted. One that runs out of steps may have up to 50 meV left. The size correction (after Kumagai and Oba) uses a static permittivity of 86 to 122 by axis.", "The band edges are HSE06's, by our DFT code, 3.5 eV apart. Aligned by the mean electrostatic potential, HSE06's valence-band top lies 0.50 eV below r²SCAN's, and its conduction-band bottom 0.20 eV above r²SCAN's, whose gap is 2.84 eV with the supercell's settings. These values leave out spin–orbit coupling, which narrows the ground state's gap by 0.59 eV. Unless it is said below, a deep level stays put while those edges move, so its depth changes by that edge's shift.", "Only the nearest neighbours are listed, so longer bonds may be left out.", "The remaining notes are on the crystal's structure and ground state.", "With spin–orbit coupling a gap in r²SCAN is usually too narrow, so it needn't be nearer the real one than the gap without."], "caution": "Some of these results are doubtful; see the notes after them.", "structure": {"cell": {"a": 10.462, "b": 6.046, "c": 6.11, "beta": 125.29}, "sites": [["Ba", "4i", 0.2488, 0, 0.7442], ["Bi", "2a", 0, 0, 0], ["Ta", "2d", 0, 0.5, 0.5], ["O", "4i", 0.2712, 0, 0.2073], ["O", "8j", 0.0347, 0.2678, 0.3073]], "relaxed_in": "r²SCAN", "starting_structure": "a calculated one from the Materials Project"}, "values": {"stable_charges": null, "transition_levels": null, "formation_energy_with_fermi_level_at_valence_band_top_eV": null, "formation_energy_with_fermi_level_in_mid_gap_eV": null}, "ground_state": {"method": "r²SCAN", "program": "our DFT code", "energy_above_hull_meV_per_atom": 10, "magnetic_order": "none"}, "notes_on_the_results": {"notes": ["The perfect crystal gains by a distortion that a defect or a carrier set off in another calculation, so it is probably unstable at 0 K, and these numbers are for the undistorted form.", "The defect's levels aren't settled, since at a charge of −4 the whole cell rearranged. Started from the same rearrangement, the perfect supercell gains nothing that matters in PBEsol, so the rearrangement is the defect's own, and reaches too far for this cell.", "The study goes on without counting those runs of the defect, so none of the numbers below is settled. As the Fermi level rises through the gap, the defect's charge goes from 0 to −2, then −3. (0/−2) lies 0.91 eV above the valence-band top and 2.62 eV below the conduction-band bottom. It takes more than one electron at once (negative U), and there the charge −1 lies 0.13 eV higher. (−2/−3) lies 2.48 eV above the valence-band top and 1.06 eV below the conduction-band bottom.", "At a charge of −3, with four unpaired electrons and 91% of the atoms' spin on one Fe, it has 6 O at 2.09 to 2.16 Å, where Ta had 6 O at 2.00 Å. At a charge of −2, with five unpaired electrons and 83% of the atoms' spin on one Fe, it has 6 O at 2.05 Å, where Ta had 6 O at 2.00 Å. At a charge of 0, with three unpaired electrons and 89% of the atoms' spin on one Fe, it has 6 O at 1.91 to 1.95 Å, where Ta had 6 O at 2.00 Å.", "Formation energy, not settled: −1.05 eV with the Fermi level in mid-gap (0.67 eV at the valence-band top and −5.63 eV at the conduction-band bottom), under the conditions of growth that favour the defect most, with chemical potentials, counted from the elements at 0 K, of −3.20 eV for Fe and −9.58 eV for Ta, in equilibrium with solid Ba₂Bi₂O₅ from the Materials Project, solid BaBi₂O₄ (structure by analogy), solid Ba₅Ta₄O₁₅ from the Materials Project, solid BaBiO₃ from the Materials Project and solid Ba₂FeTaO₆ from our own calculations. Where the energy is below zero, the defect would form until it had moved the Fermi level. These energies put the crystal 10 meV per atom above its competing phases of other formulas, which is within the functional's error, so it is taken as level with them, which narrows the chemical potentials' range or fixes them.", "At a charge of −3 the defect can capture a hole from the valence-band top, which frees 2.48 eV. Its luminescence isn't settled, since its levels aren't, so these numbers are only for information. The atoms then move, by 2.1 amu^½ Å in mass-weighted distance, and give 0.75 eV to phonons, so the emission peaks at 1.72 eV. Of that relaxation, 0.31 eV is the correction for the cell's size, mostly for the ions' polarisation beyond it. The motion and its forces are only those within the cell. By the forces that set off that motion, the phonons' mean energy is 64 meV, and so the Huang–Rhys factor is 12. That makes the band 0.52 eV wide at half its height in the cold, and 0.56 eV at 300 K. The two states' parabolas cross 0.99 eV up, which is the classical barrier to capture without light. Any error in HSE06's gap passes into these energies.", "At a charge of −4 at least one starting structure didn't settle, or rearranged the whole cell, and is left out. Where Fe has a partly filled d or f shell, its levels are less sure, since r²SCAN misplaces such a shell.", "These further numbers aren't settled. Another state at a charge of −4 isn't counted, since the whole cell rearranged. If it is counted, then by r²SCAN's own states, at +1, 0, −1, −2, −3 and −4, (−3/−4) lies 0.50 eV below the conduction-band bottom.", "The remaining notes are on the crystal's structure and ground state.", "Without spin–orbit coupling, a wide gap in r²SCAN of an oxide of Bi is typically within about 10% of the measured edge of absorption."]}, "run_times": {"this_property": ["Our DFT code, r²SCAN single point (10 atoms, 4×4×4 k-mesh): 7 s on 4 vCPUs (AMD EPYC).", "Our DFT code, HSE06 single point with band energies (10 atoms, 4×4×4 k-mesh, bands at 1 k-point): 62 s on 16 vCPUs (AMD EPYC).", "Our DFT code, r²SCAN single point with band energies (10 atoms, 5×5×5 k-mesh, bands at 4 k-points): 13 s on 4 vCPUs (AMD EPYC).", "Our DFT code, r²SCAN DFPT Γ-point phonons, permittivity and Born charges with their ground state (10 atoms, 105 k-points, further k-points of its own for the field's response): 30 s on 16 vCPUs (AMD EPYC).", "Our DFT code, r²SCAN DFPT Γ-point phonons with their ground state (10 atoms, 7×7×7 k-mesh): 33 s on 16 vCPUs (AMD EPYC).", "pydefect, finite-size charge corrections, 33 runs: 2 to 4 s each on 4 vCPUs, summing to 80 s.", "Its runs, timed or not, include those on the perfect crystal, and any on an element, but not those behind its hull of competing phases."]}}